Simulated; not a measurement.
{"formula": "Mn2Sb", "space_group": "P4/nmm", "property": "relaxed structure and ground state", "method": {"name": "PBEsol", "program": "dft", "in_general": "The crystal is relaxed with density functional theory in a plane-wave PAW code, using PBEsol, a GGA functional, with spin. DFT starts from a learned potential's guess (PET-MAD or PET-OMat) where that lies near the starting structure, and from the starting structure too where the guess goes far. A few collinear magnetic orders are tried wherever a moment survives, and the relaxation keeps the starting symmetry unless such an order lowers it. All this is at 0 K, for perfectly ordered crystals, without zero-point energy, spin–orbit coupling, a Hubbard U or long-range dispersion forces."}, "values": {"volume_Å3_per_atom": 15.36, "density_g_per_cm3": 8.35, "formation_energy_eV_per_atom": 0.103, "band_gap_eV": 0.0, "magnetic_order": "ferrimagnetic", "net_spin_moment_μB_per_formula_unit": 1.6, "largest_atomic_spin_moment_μB": 2.97}, "structure": {"origin_choice": 2, "cell": {"a": 3.856, "c": 6.196}, "sites": [["Mn", "2a", 0.75, 0.25, 0], ["Mn", "2c", 0.25, 0.25, 0.265], ["Sb", "2c", 0.25, 0.25, 0.7009]], "relaxed_in": "PBEsol", "starting_structure": "a measured one from the Crystallography Open Database", "before_relaxation": {"space_group": "P4/nmm", "origin_choice": 2, "cell": {"a": 4.078, "c": 6.557}, "sites": [["Mn", "2a", 0.75, 0.25, 0], ["Mn", "2c", 0.25, 0.25, 0.2897], ["Sb", "2c", 0.25, 0.25, 0.7207]]}}, "measured": ["Measured at an unlisted temperature: a = 4.078 Å and c = 6.557 Å (Zeitschrift für Kristallographie 171, 23, 1985; COD 9008320). The relaxed volume is 15.5% smaller. In the measured cell, the relaxed fractional coordinates put every atom within 0.17 Å of its measured place."], "notes_on_the_results": {"notes": ["Relaxed Mn₂Sb: space group P4/nmm, 6 atoms in the primitive cell, 15.36 Å³ per atom, 8.35 g/cm³", "Neighbours: Mn1 has 8 Mn (4 at 2.53 and 4 at 2.73 Å) and 4 Sb at 2.67 Å [cuboctahedron]. Mn2 has 4 Mn at 2.53 Å and 5 Sb (1 at 2.70 and 4 at 2.73 Å). Sb has 9 Mn (4 at 2.67, 1 at 2.70 and 4 at 2.73 Å). The shortest Sb–Sb distance is 3.69 Å.", "Formation energy: 0.103 eV per atom, from α-Mn (space group I-43m, taken as ferrimagnetic, unlike the real metal) and rhombohedral Sb (space group R-3m).", "Magnetism: ferrimagnetic, with a net moment of 1.60 μB per formula unit (μ₀M = 0.405 T). Spins are opposed in all of the Mn1–Mn2 pairs at 2.53 Å and in none of the Mn1–Mn1 pairs at 2.73 Å. The moments within atomic spheres, whose radii are about 0.4 of each atom's shortest bond and so grow with it, are Mn1 −1.50, Mn2 2.97 μB.", "This is the lowest state found from 20 collinear starts. On the structure relaxed from parallel spins, rougher runs with fewer k-points give the states these energies in meV per Mn, by the share of pairs that are opposed: this order (all of Mn1–Mn2 at 2.60 Å, none of Mn2–Mn2 at 3.87 Å and all of Mn1–Mn2 at 4.89 Å), −121; all of Mn1–Mn2 at 2.60 Å, half of Mn2–Mn2 at 3.87 Å and none of Mn1–Mn2 at 4.89 Å, −86; half of Mn1–Mn2 at 2.60 Å, none of Mn2–Mn2 at 3.87 Å and half of Mn1–Mn2 at 4.89 Å, −54; parallel, 0. With each relaxed and with the full k-points, this state lies 130 meV per Mn below parallel spins. The list leaves out further states, from −41 up.", "Band gap (PBEsol): none, so it is a metal. The density of states at the Fermi level, averaged over about 0.1 eV, is 0.83 per eV per atom. Its spin polarisation is 18%, in favour of the majority spin."]}, "run_times": {"this_calculation": ["PBEsol single point, 23 runs: from 4 s (6 atoms, 96 k-points, spin-polarised) to 20 s (12 atoms, 200 k-points, spin-polarised, light settings) on 4 vCPUs (AMD EPYC), summing to 3.2 min.", "PBEsol single point (12 atoms, 250 k-points, spin-polarised, light settings): 11 s on 16 vCPUs (AMD EPYC).", "PBEsol relaxation, 3 runs (6 atoms, 384 k-points, spin-polarised): from 11 s (7 steps) to 20 s (9 steps) on 4 vCPUs (AMD EPYC), summing to 43 s.", "PBEsol relaxation, 2 runs (12 atoms, spin-polarised): 23 s (192 k-points, 9 steps) and 36 s (200 k-points, 6 steps) on 16 vCPUs.", "PBEsol single point (6 atoms, 384 k-points, spin-polarised, light settings): 29 s on 4 vCPUs (AMD EPYC).", "PBEsol single point, 2 runs (12 atoms, spin-polarised, light settings): 46 s (192 k-points) and 2.0 min (250 k-points) on 16 vCPUs (AMD EPYC).", "PBEsol single point, with its SCF unconverged (12 atoms, 192 k-points, spin-polarised, light settings): 1.8 min on 4 vCPUs (AMD EPYC).", "PBEsol single point with band energies (6 atoms, 968 k-points, bands at 233 k-points, spin-polarised): 12 s on 4 vCPUs (AMD EPYC).", "Together these used 88 vCPU-minutes."]}}